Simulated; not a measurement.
{"formula": "MgZr2Pd3", "space_group": "P-3m1", "property": "optical response and colour of a metal", "method": {"name": "r²SCAN", "program": "dft", "known_error": "In our tests on 21 metals, its reflectance near 633 nm missed the measured one by 4 percentage points in the median, but by 19 to 28 in copper, TiN and AuAl₂, and in an earlier test by 38 in VN."}, "notes": ["The spectrum is that of independent particles, without local fields or spin–orbit coupling. The free electrons' damping isn't calculated, but taken as 0.1 eV. The transitions between bands are smeared by 0.1 eV, and their lifetimes, which would smooth peaks and dips, are left out.", "A reflectance is a flat surface's at normal incidence, and the colour is that of its mirror reflection in daylight. They and ε are means over polarisations. The film is free-standing and has that mean ε, and the sunlight is AM1.5G. The sphere is far smaller than the wavelength, and a value for a range is a mean over photon energy. The dip is the lowest clear local minimum from 390 to 750 nm, and its place is only rough.", "The lowest plasmon is taken as the first energy at which ε₁ rises through zero with an ε₂ under 2, or under 5 if that zero is sharp. The strongest peak of energy loss can lie far higher. Over 8 eV ε₁ often grazes zero, so the plasmon can be many eV wide, and another zero could have counted. Its energy hasn't been tested against measurement."], "caution": "The crystal's structure or ground state is in some doubt; see the notes after the results.", "structure": {"cell": {"a": 4.628, "c": 11.505}, "sites": [["Mg", "2d", "1/3", "2/3", 0.162], ["Zr", "1a", 0, 0, 0], ["Zr", "1b", 0, 0, 0.5], ["Zr", "2d", "1/3", "2/3", 0.6751], ["Pd", "2c", 0, 0, 0.2488], ["Pd", "2d", "1/3", "2/3", 0.4059], ["Pd", "2d", "1/3", "2/3", 0.9203]], "relaxed_in": "r²SCAN", "starting_structure": "a calculated one from the Alexandria database"}, "values": {"unscreened_plasma_energy_of_free_electrons_eV": 3.73, "least_unscreened_plasma_energy_over_polarisations_eV": 3.65, "polarisation_of_plasmon_and_onset": "none, as they are those of the mean ε", "lowest_plasmon_eV": 12.13, "interband_onset_eV": null, "reflectance_percent": {"450 nm": 37, "550 nm": 44, "633 nm": 49, "650 nm": 50}, "permittivity_at_633_nm": {"ε1": -2.8, "ε2": 10}, "dip_in_reflectance": {"wavelength_nm": 400, "reflectance_percent": 33}, "interband_ε2": {"0.5 eV": 120, "0.75 eV": 46, "1 eV": 26, "1.25 eV": 15, "1.5 eV": 11, "2 eV": 9.9, "3 eV": 8.2, "5 eV": 10}, "plasmonic_quality_−ε1/ε2_at_633_nm": 0.28, "colour_CIELAB": {"L*": 72, "a*": 0, "b*": 9, "C*": 9}, "sunlight_absorbed_by_an_opaque_piece_percent": 39, "daylight_through_a_10_nm_film_percent": 40, "width_of_hyperbolic_range_eV": 0.0, "absorption_of_a_small_sphere_in_water_um2_per_um3": {"400 to 700 nm": 24, "700 to 1350 nm": 6.8}, "mean_interband_ε2_from_800_to_2500_nm": 35}, "ground_state": {"method": "r²SCAN", "program": "dft", "energy_above_hull_meV_per_atom": 42, "magnetic_order": "none"}, "notes_on_the_results": {"notes": ["The free electrons' plasma energy is 3.73 eV (3.6 across c and 3.9 along c). The mean ε₁ first rises through zero at 2.55 eV, but with an ε₂ of 9.0 that is too damped to count as a plasmon. The lowest zero that is sharp, or has little loss, is the plasmon at 12.13 eV.", "Up to 8 eV, the mean ε₂ of the transitions between bands has a local peak of 12 at 4.5 eV. It is already over 1 at 0.3 eV, the lowest energy that is looked at, so no onset is given. A clear window, in which it stays under 1 just above the plasmon, is looked for only where the plasmon lies under 5 eV.", "At 633 nm, depending on the polarisation, it reflects 50% across c and 46% along c, a contrast of 5 points by the unrounded values.", "Between 0.5 and 5 eV, a small sphere of it in water absorbs with its most prominent peak at 2.68 eV, where its cross-section for each volume is 27 μm² per μm³ and ε is 0.24 + 8.5i for the polarisation that absorbs most. By 5 eV that cross-section has risen further, to 49. The sphere's plasmon needs ε₁ near −3.5 and a small ε₂.", "From 2.49 eV to 2.64 eV, ε₁ is negative for one polarisation and positive for another. But to count as hyperbolic it has to be larger in size than ε₂ in both, and no such range is 0.05 eV wide. Within that stretch it comes nearest at 2.53 eV, where ε is −0.37 + 9.5i across c and 0.44 + 8.4i along c.", "The remaining notes are on the crystal's structure and ground state.", "Started from a learned potential's guess instead, DFT relaxes the crystal into another form, with space group P-3m1 and 17.96 Å³ per atom, which is 5 meV per atom lower."]}, "run_times": {"this_property": ["r²SCAN single point with independent-particle optics (12 atoms, 400 k-points, 202 bands, k·p interpolation between the k-points): 2.6 min on 4 vCPUs (AMD EPYC)."]}}